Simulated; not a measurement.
{"formula": "ScFe5Ga7", "space_group": "Imm2", "property": "magnetocrystalline anisotropy and orbital moments", "method": {"name": "r²SCAN with spin–orbit coupling, in the projected form, by second variation, summed by tetrahedra, without the spins' canting", "program": "dft", "known_error": "On 20 ferromagnetic metals in our tests, given their measured structures and orders, it had the measured easy direction for 16 and the anisotropy constant within a factor of two for 10, but another order can reverse its sign. r²SCAN has no unique form for spins that can tilt. On 60 random magnets with small cells, in the DFT code but with smearing, older PAW data and coarser k-meshes, the spin–orbit part in its multicollinear form, which we trust less, differed from the projected form's by a median of 21%, and had the other sign for 6."}, "notes": ["The anisotropy field is 2K/M, the magnetic hardness is √(K/μ₀M²), and the bound on the energy product is for a coercivity as large as that field.", "The anisotropy is for 0 K, and includes the dipolar energy. We haven't tested the orbital moments against measurements.", "An element's sites are numbered as they come in the structure.", "The remaining notes are on the crystal's structure and ground state.", "r²SCAN puts the magnetic metals Cr, Fe and Co too low in energy beside many of their compounds, so one that has been made can seem unstable, most of all where that element is among its competing phases.", "r²SCAN can give a metal moments that are too large, or that the real one lacks, and can choose the wrong order."], "values": {"anisotropy_constant_MJ_per_m3": 0.31, "anisotropy_energy_meV_per_magnetic_atom": 0.07, "easy_axis": "c", "hard_axis": "b", "direction_is_clear_of_the_k_point_error": true, "anisotropy_field_T": 1.1, "magnetic_hardness_parameter": 0.87, "bound_on_the_energy_product_kJ_per_m3": 100, "spin_magnetisation_T": 0.71, "orbital_moments_μB": {"spins along c": {"Sc": -0.007, "Fe1": 0.057, "Fe2": 0.06, "Ga1": -0.004, "Ga2": -0.004, "Ga3": -0.003, "Ga5": 0.001}, "spins along a": {"Sc": -0.015, "Fe1": 0.054, "Fe2": 0.063, "Ga1": -0.003, "Ga2": -0.001, "Ga3": -0.001, "Ga5": -0.002}}}, "structure": {"cell": {"a": 5.025, "b": 8.567, "c": 8.569}, "sites": [["Sc", "2a", 0, 0, 0], ["Fe", "2b", 0, 0.5, 0.2633], ["Fe", "8e", 0.2479, 0.2505, 0.7543], ["Ga", "2a", 0, 0, 0.3375], ["Ga", "2a", 0, 0, 0.6756], ["Ga", "2b", 0, 0.5, 0.7343], ["Ga", "4d", 0, 0.3012, 0.4978], ["Ga", "4d", 0, 0.3359, 0.0107]], "relaxed_in": "r²SCAN", "starting_structure": "a calculated one from the Alexandria database"}, "ground_state": {"method": "r²SCAN", "program": "dft", "energy_above_hull_meV_per_atom": 12, "magnetic_order": "ferromagnetic"}, "notes_on_the_results": {"notes": ["Spin–orbit coupling is added to the collinear state by second variation. In r²SCAN the spin moments within atomic spheres are Sc −0.15, Fe1 2.69, Fe2 2.40, Ga1 −0.03, Ga2 −0.04, Ga3 −0.05, Ga4 −0.06, Ga5 −0.05 μB.", "The easiest direction is c. Spins along a cost 0.070 meV per magnetic atom more, and along b, the hardest, 0.135. The barrier between the first two is K = 0.306 MJ/m³, to within about 0.026 from the k-points and how they are summed.", "In meV per magnetic atom, the energy along a less that along c is made of +0.126 from spin–orbit coupling in second variation with smearing, −0.005 from removing the smearing and −0.050 from the dipolar fields between the atoms (without a sample's shape). Half the change in each element's spin–orbit energy is Sc −0.003, Fe +0.151, Ga −0.026. That splits what two elements cause together equally between them, and would add up to the first part if second order were exact.", "Orbital moments are means over a site's atoms, projected on orthogonalised (Löwdin) atomic orbitals, in second variation, and positive where parallel to the atom's spin.", "The dipolar part is summed over the spin density of the run without spin–orbit coupling. It leaves out each atom's field on itself, taking an atom to be all the points that lie nearest to it. With touching spheres as the atoms, it would be −0.049 meV per magnetic atom, in place of −0.050.", "In its projected form, r²SCAN sees the spin density only along the direction that is being tested, so a tilt of the spins away from that direction has no exchange field. Symmetry lets the spins cant when they lie along some of these directions. The projected form leaves out the energy of that canting, which can exceed the whole anisotropy, and reverse its sign.", "The finest k-mesh has 2,592 points. The directions' energies are summed on it by tetrahedra, which have no smearing but converge more slowly with the k-mesh. The density, the spin and orbital moments and the elements' shares have a Gaussian smearing of 0.1 eV. The PAW data and the cutoff, of 561 eV, are the defaults of the DFT code."]}, "run_times": {"this_property": ["r²SCAN single point (13 atoms, 324 k-points, spin-polarised): 49 s on 8 vCPUs (Intel Xeon).", "NumPy and SciPy, dipolar sum over the spin density: 5 s on 8 vCPUs (Intel Xeon).", "r²SCAN single point with force-theorem magnetic anisotropy, continued from the converged state (13 atoms, 324 k-points, 2,592-point k-mesh for the non-self-consistent bands, spin-polarised): 8.0 min on 8 vCPUs (Intel Xeon).", "Together these used 71 vCPU-minutes."]}}